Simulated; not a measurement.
{"material": "amorphous La₄₇Hf₃₀Al₂₃ oxide", "nominal_atomic_percent": {"Al": 8.68, "Hf": 11.32, "La": 17.74, "O": 62.26}, "how_its_cells_were_made": "The learned potential PET-MAD-S 1.6 cooled 6 melts of about 98 atoms (starting temperature 4300 to 4500 K) at 95 to 99 K/ps, with its pressure corrected to DFT's, to 45% of their starting temperature, and then to 300 K in a few ps. VASP, in r²SCAN+rVV10 without spin, then relaxed each glass's atoms and volume at 0 K. Springs kept the hot anions from pairing. So fast a quench leaves more disorder than a real glass has, and the composition may really crystallise or unmix.", "cell": "Number 1 of 6. One cell's values scatter about the glass's.", "atoms_in_the_cell": {"Al": 9, "Hf": 11, "La": 17, "O": 61}, "structure": {"method": "A learned potential's quench, last relaxed in r²SCAN+rVV10 by our DFT code.", "cubic_cell_side_angstrom": 11.109, "positions_angstrom": {"Al": [[1.12, 8.88, 1.37], [6.63, 7.06, 9.85], [9.48, 8.34, 5.16], [6.67, 9.69, 9.33], [9.47, 0.15, 9.08], [0.39, 9.21, 7.09], [1.38, 6.05, 0.63], [10.96, 10.32, 3.08], [4.49, 0.57, 10.14]], "Hf": [[5.09, 1.17, 4.27], [10.54, 1.25, 1.13], [10.14, 6.39, 2.72], [6.1, 9.04, 6.45], [4.01, 5.46, 11.01], [5.88, 3.75, 9.51], [9.75, 3.43, 8.26], [2.81, 9.39, 4.85], [2.92, 6.67, 3.24], [5.1, 4.13, 2.45], [7.93, 10.66, 3.95]], "La": [[6.93, 1.48, 0.84], [4.6, 4.67, 5.96], [6.61, 7.16, 3.52], [1.26, 3.54, 3.05], [4.77, 8.91, 0.93], [0.73, 5.62, 5.89], [1.7, 3.2, 9.77], [8.87, 8.98, 0.82], [7.9, 5.93, 7.05], [2.66, 0.56, 1.88], [8.68, 4.68, 0.34], [1.32, 10.33, 9.82], [8.27, 3.31, 3.99], [3.51, 7.38, 8.14], [7.06, 1.53, 7.1], [10.81, 6.78, 9.33], [10.93, 1.23, 5.88]], "O": [[6.25, 4.73, 4.12], [9.88, 4.36, 2.74], [0.42, 3.37, 5.13], [10.53, 10.22, 8.13], [2.69, 5.55, 7.02], [8.11, 10.66, 10.07], [7.0, 3.63, 1.92], [4.19, 8.29, 3.42], [5.19, 2.36, 5.81], [1.12, 2.31, 0.97], [6.28, 5.46, 10.55], [10.6, 4.21, 9.91], [6.17, 10.8, 5.22], [10.18, 5.33, 7.52], [10.77, 6.05, 0.74], [3.91, 4.36, 9.32], [5.94, 6.98, 5.85], [2.0, 6.04, 10.1], [2.25, 7.45, 5.0], [0.46, 2.62, 7.89], [4.76, 6.11, 1.88], [8.41, 6.67, 9.46], [8.64, 1.16, 5.1], [7.93, 3.42, 9.43], [8.44, 3.65, 6.49], [2.12, 7.38, 1.5], [10.62, 0.78, 10.26], [2.63, 9.68, 0.56], [1.31, 10.23, 6.0], [10.63, 8.42, 2.42], [4.57, 7.25, 10.26], [6.8, 1.19, 3.18], [9.19, 1.41, 7.91], [6.1, 4.6, 7.73], [8.32, 6.75, 1.82], [9.95, 9.92, 4.52], [3.54, 0.01, 4.07], [3.43, 4.85, 3.89], [0.92, 5.89, 3.4], [10.47, 7.92, 6.52], [1.46, 8.4, 8.24], [5.7, 1.7, 9.49], [9.21, 6.69, 4.54], [0.16, 8.52, 10.88], [0.39, 10.56, 1.24], [2.46, 4.78, 1.19], [9.0, 2.39, 0.88], [6.33, 7.98, 8.3], [1.58, 9.63, 3.14], [7.78, 8.83, 5.21], [0.27, 1.04, 3.29], [9.18, 11.01, 2.24], [4.84, 0.3, 0.8], [4.11, 9.15, 6.46], [7.0, 10.36, 7.71], [7.07, 9.34, 2.54], [2.83, 1.07, 10.02], [6.83, 8.54, 10.8], [4.95, 10.08, 9.62], [4.9, 3.6, 0.45], [4.12, 2.41, 2.94]]}}, "density": {"method": "The volume that VASP's r²SCAN+rVV10 gave after the learned potential's quench.", "known_error": "It was 4% from the measured density (root mean square) in 45 oxide glasses and dense films.", "g_per_cm3": 6.71}, "thermal_conductivity": {"method": "Calculated by the harmonic theory of Allen and Feldman, in r²SCAN+rVV10 without spin, by our plane-wave PAW DFT code. That relaxed the cell's atoms again at its volume, to 0.003 eV/Å, and found its force constants by perturbation theory, at 500 eV and Γ. They were interpolated to 4×4×4 wavevectors, with the long-ranged forces of the Born charges. A mode's diffusivity sums its couplings to the others by the heat flux, and we gave that sum's delta function a Gaussian's standard deviation of 1.1 meV, which is four spacings of the lower half of the modes. The modes have Bose–Einstein statistics, and the structure is frozen at every temperature. Anharmonicity, the long free paths of sound waves, any electrons' heat and a film's interfaces are left out.", "known_error": "It usually reads low, and it failed its check on films. For about 55 bulk oxide glasses at room temperature, it gave a median 0.8 of the measured value, and 0.65 to 1.1 for eight in ten. About a quarter of those were measured as diffusivities, which we multiplied by our own heat capacities. For 19 oxide and nitride films the median was 0.8 too, but that range was 0.5 to 1.6, and it predicted the changes between one laboratory's films no better than assuming none. In–Zn and In–Ga–Zn oxides read 0.45 to 0.75, and no oxide of Hf or Zr could be checked. Other temperatures are nearly unchecked, and the cold values can be much lower still, as Si₃N₄'s was at 100 K.", "at_300_k_w_per_m_k": 0.784, "along_x_y_and_z_at_300_k_w_per_m_k": [0.777, 0.813, 0.761], "by_temperature_w_per_m_k": {"100 K": 0.407, "150 K": 0.552, "200 K": 0.658, "250 K": 0.732, "300 K": 0.784, "400 K": 0.847, "500 K": 0.882, "600 K": 0.903}}, "dielectric_response": {"method": "Perturbation theory in r²SCAN+rVV10 by our DFT code, on a shifted 2×2×2 mesh, with the ions' part from the harmonic modes at Γ. One soft mode can dominate that part in a cell.", "known_error": "These weren't themselves checked against measurements. In 356 oxide cells both constants were a median 2% above those of a method in VASP, whose static constant erred by about 25% against measured oxides. That one was 1.6 to 1.8 times too high for five of nine films with much La or Zr, and only 0.4 to 0.6 of the four highest measured constants, those of Nb₂O₅, SrTa₂O₆, LaLuO₃ and a bismuth borate.", "electronic_dielectric_constant": 3.99, "static_dielectric_constant": 24.5, "mean_born_charges_e": {"Al": 2.84, "Hf": 4.69, "La": 4.12, "O": -2.41}}, "run_times": ["r²SCAN+rVV10 relaxation, perturbation theory with a field and Allen–Feldman sums in our DFT code (98 atoms): 774 s on 16 vCPUs (AMD EPYC)."]}